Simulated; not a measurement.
{"material": "amorphous Ge₂₀Si₁₂As₅Se₆₃", "nominal_atomic_percent": {"As": 5.0, "Ge": 20.0, "Se": 63.0, "Si": 12.0}, "how_its_cells_were_made": "A learned potential (a NEP) cooled 6 melts of about 100 atoms (starting temperature 1200 K) at 0.7 K/ps, under 0.3 GPa, and another, PET-MAD, annealed them. VASP, in r²SCAN+rVV10 without spin, then relaxed each glass's atoms and volume at 0 K. The melts were cooled under a load, which was chosen to bring six trial glasses near their measured densities. So fast a quench leaves more disorder than a real glass has, and the composition may really crystallise or unmix.", "cell": "Number 4 of 6. One cell's values scatter about the glass's.", "atoms_in_the_cell": {"As": 6, "Ge": 20, "Se": 64, "Si": 12}, "structure": {"method": "A learned potential's quench, last relaxed in r²SCAN+rVV10 by our DFT code.", "cubic_cell_side_angstrom": 14.397, "positions_angstrom": {"As": [[3.73, 2.83, 3.08], [10.95, 9.0, 10.48], [1.68, 11.33, 8.04], [3.26, 7.83, 1.01], [4.71, 4.06, 10.44], [4.92, 11.43, 5.41]], "Ge": [[7.27, 10.59, 11.53], [8.32, 4.19, 0.06], [13.2, 5.1, 13.33], [1.63, 8.71, 2.73], [12.76, 8.2, 4.79], [11.44, 2.22, 5.36], [7.83, 7.03, 5.81], [0.17, 3.64, 1.66], [6.67, 7.51, 0.33], [1.62, 10.75, 4.16], [1.92, 9.62, 9.89], [10.4, 5.68, 3.31], [13.66, 2.27, 7.74], [12.83, 12.67, 13.4], [4.34, 1.79, 13.99], [0.01, 8.14, 11.78], [6.69, 12.67, 4.21], [10.81, 7.94, 7.22], [14.39, 13.29, 10.37], [13.86, 0.92, 0.15]], "Se": [[2.35, 2.05, 8.45], [10.44, 3.24, 0.45], [8.8, 6.48, 0.38], [11.03, 2.72, 7.75], [11.83, 0.43, 13.48], [8.87, 11.68, 4.39], [3.11, 12.57, 4.25], [13.2, 5.49, 1.46], [2.08, 4.56, 2.71], [9.51, 3.2, 4.27], [1.45, 10.06, 12.13], [0.51, 7.27, 4.34], [3.17, 1.05, 1.55], [5.62, 3.0, 6.72], [6.31, 0.5, 13.56], [6.21, 0.41, 9.77], [7.37, 0.47, 4.87], [13.4, 3.32, 5.02], [8.52, 12.73, 12.18], [5.21, 6.95, 2.16], [14.14, 12.59, 7.93], [7.16, 3.01, 1.78], [0.14, 9.23, 0.93], [11.44, 8.96, 2.98], [0.29, 8.01, 9.39], [11.57, 6.24, 5.62], [1.74, 9.66, 6.33], [5.43, 7.2, 12.7], [3.21, 1.18, 11.99], [12.49, 9.56, 6.71], [3.58, 12.82, 8.24], [12.96, 0.96, 10.06], [11.1, 6.88, 9.28], [2.7, 1.66, 4.93], [11.32, 14.24, 5.33], [9.47, 1.65, 10.9], [4.37, 4.15, 14.32], [5.47, 6.83, 6.06], [0.87, 6.45, 13.13], [12.15, 8.24, 12.45], [8.7, 8.94, 6.91], [5.39, 9.57, 3.96], [2.52, 5.14, 6.78], [4.19, 9.23, 9.43], [0.54, 2.98, 13.74], [13.71, 1.56, 2.44], [8.89, 8.71, 11.56], [6.08, 12.73, 1.9], [7.62, 4.01, 12.24], [8.48, 5.09, 7.0], [2.58, 5.11, 10.66], [8.31, 6.93, 3.54], [4.44, 12.09, 11.78], [0.63, 13.29, 14.1], [11.56, 11.42, 0.65], [9.61, 13.5, 8.54], [13.89, 11.78, 3.73], [13.88, 4.45, 8.93], [7.0, 11.22, 9.03], [3.77, 10.17, 0.59], [6.06, 5.8, 9.51], [9.76, 0.04, 2.01], [12.58, 11.82, 11.25], [7.44, 9.72, 0.65]], "Si": [[10.82, 0.9, 9.25], [1.7, 4.25, 8.77], [4.85, 11.43, 9.6], [13.0, 10.42, 2.09], [5.53, 4.89, 12.52], [8.35, 14.08, 10.4], [5.65, 10.51, 1.85], [9.3, 2.24, 2.15], [3.34, 3.03, 6.63], [6.22, 5.11, 7.36], [9.35, 13.9, 4.21], [5.1, 14.3, 11.7]]}}, "density": {"method": "The volume that VASP's r²SCAN+rVV10 gave after the learned potential's quench.", "known_error": "It was about 4% under the measured density in 32 chalcogenide glasses and films.", "g_per_cm3": 4.06}, "thermal_conductivity": {"method": "Calculated by the harmonic theory of Allen and Feldman, in r²SCAN+rVV10 without spin, by our plane-wave PAW DFT code. That relaxed the cell's atoms again at its volume, to 0.003 eV/Å, and found its force constants by perturbation theory, at 300 eV and Γ. They were interpolated to 4×4×4 wavevectors, with the long-ranged forces of the Born charges. A mode's diffusivity sums its couplings to the others by the heat flux, and we gave that sum's delta function a Gaussian's standard deviation of 0.44 meV, which is four spacings of the lower half of the modes. The modes have Bose–Einstein statistics, and the structure is frozen at every temperature. Anharmonicity, the long free paths of sound waves, any electrons' heat and a film's interfaces are left out.", "known_error": "It usually reads low, and it failed its check on changes. For about 35 chalcogenide glasses and films at room temperature, it gave a median of about 0.75 of the measured value, and 0.6 to 1.15 for eight in ten. Most bulk selenides read about 0.7, as did Ge₂Sb₂Te₅, the best-measured film, while one laboratory's films and two Te-rich glasses mostly read high. It followed the changes among bulk Ge–Ga–Se glasses, but among like tellurides it did worse than assuming none. Other temperatures are unchecked, and many such glasses soften or crystallise below 600 K.", "at_300_k_w_per_m_k": 0.164, "along_x_y_and_z_at_300_k_w_per_m_k": [0.164, 0.149, 0.179], "by_temperature_w_per_m_k": {"100 K": 0.146, "150 K": 0.156, "200 K": 0.16, "250 K": 0.163, "300 K": 0.164, "400 K": 0.165, "500 K": 0.166, "600 K": 0.166}}, "dielectric_response": {"method": "Perturbation theory in r²SCAN+rVV10 by our DFT code, on one shifted k-point, with the ions' part from the harmonic modes at Γ. One soft mode can dominate that part in a cell.", "known_error": "These weren't checked against measurements, and defect levels in a quenched cell's gap can inflate them. In 99 chalcogenide cells the electronic constant was a median 6% above that of a method in VASP, and the static one 9%.", "electronic_dielectric_constant": 6.51, "static_dielectric_constant": 9.5, "mean_born_charges_e": {"As": 1.4, "Ge": 2.29, "Se": -1.29, "Si": 2.38}}, "run_times": ["r²SCAN+rVV10 relaxation, perturbation theory with a field and Allen–Feldman sums in our DFT code (102 atoms): 954 s on 16 vCPUs (AMD EPYC)."]}